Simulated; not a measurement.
{"formula": "CaCuRhO4", "space_group": "Imma", "property": "surface energy and work function", "of": {"face": "(1 0 1)", "termination": "half a plane of Cu, with Ca at 0.88 Å beneath it as cut"}, "method": {"name": "r²SCAN on a slab", "program": "dft", "known_error": "In our r²SCAN tests on four faces of Fe and Ni, work functions were 0.25 to 1.0 eV too low, and Fe's mean surface energy matched measurement; other magnets' are untested."}, "notes": ["The slab was started in the crystal's magnetic order, and no other was tried at the face.", "The surface stress is rough: in our test on one face of a metal, it went from 0.8 to 1.9 N/m with the mesh and the thickness.", "The moments are sizes, for each element's outermost atoms, however deep those lie. Each is within a sphere whose radius is about 0.4 of its atom's shortest bond, so a change in that bond at the face changes the value by that alone.", "The cut leaves half of one plane on each side, and a face that ends in a whole plane can have very different values.", "The slab is bare and stoichiometric. A learned potential (PET-OMat) chose its cut and starting positions, from which r²SCAN relaxed it, with its middle held. A reconstruction may have been missed, and no other thickness was tried.", "The remaining notes are on the crystal's structure and ground state.", "r²SCAN binds monovalent Cu in oxides too weakly against divalent Cu and the metal, by about 0.1 eV for each Cu atom in our test against measurement. So it makes Cu₂O unstable against CuO and Cu, though the real one is stable.", "Without a U, r²SCAN can turn an insulating oxide or halide with moments into a metal.", "r²SCAN can give a metal moments that are too large, or that the real one lacks, and can choose the wrong order."], "caution": "The crystal's structure or ground state is in some doubt; see the notes after the results.", "structure": {"cell": {"a": 6.063, "b": 6.454, "c": 8.726}, "sites": [["Ca", "4e", 0, 0.25, 0.6777], ["Cu", "4c", 0.25, 0.25, 0.25], ["Rh", "4a", 0, 0, 0], ["O", "8h", 0, 0.0664, 0.2223], ["O", "8i", 0.1989, 0.25, 0.9598]], "relaxed_in": "r²SCAN", "starting_structure": "a calculated one from the Alexandria database", "slab": {"atoms": 84, "thickness_A": 14.9, "surface_cell": {"a": 6.22, "b": 11.04, "gamma": 92.5}}}, "values": {"surface_energy_J_per_m2": 1.03, "work_function_eV": 2.99, "tensile_surface_stress_averaged_over_directions_N_per_m": 0.3, "outer_atoms_move_out_from_slab_middle_A": {"Cu": -0.6}, "moment_within_spheres_of_topmost_atoms_μB": {"Cu": 0.36}, "their_moment_within_spheres_in_the_crystal_μB": {"Cu": 0.37}}, "ground_state": {"method": "r²SCAN", "program": "dft", "energy_above_hull_meV_per_atom": 106, "magnetic_order": "ferrimagnetic"}, "notes_on_the_results": {"notes": ["Relaxing forms new Cu–O bonds of 1.88 Å in place of severed ones.", "The cut breaks 5.8 Ca–O (2.18 Å) and 5.8 Cu–O (1.94 Å) bonds per nm², besides 2.9 Cu–O (2.55 Å) contacts, for the two new faces together.", "Another cut of this face gives 1.04 J/m², as the mean of its two sides.", "The remaining notes are on the crystal's structure and ground state.", "The ground state leaves out spin–orbit coupling, which is strong on Rh, and can change or remove the moments, and with them the order and any gap."]}, "run_times": {"this_property": ["The learned potential PET-OMat, first guess at the structure, which DFT may not use (14 atoms): 9 s on 4 vCPUs (AMD EPYC).", "The learned potential PET-OMat, screening and relaxations of candidate slabs, 3 runs (at most 96 atoms): from 2.0 min (1 face) to 7.1 min (12 faces) on 16 vCPUs (AMD EPYC), summing to 11 min.", "r²SCAN relaxation in a fixed cell, 6 runs (spin-polarised, cell with vacuum): from 2.4 min (28 atoms, 36 k-points, 6 steps) to 11 min (56 atoms, 24 k-points, 8 steps) on 16 vCPUs (Intel Xeon), summing to 46 min.", "r²SCAN single point, 12 runs (spin-polarised): from 80 s (14 atoms, 1,134 k-points) to 17 min (56 atoms, 54 k-points, cell with vacuum) on 16 vCPUs (Intel Xeon), summing to 77 min.", "Together these used 36 vCPU-hours.", "These runs were for 6 cuts of its faces together."]}}